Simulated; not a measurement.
{"series": "Reduction of Ru(VI) with only water's ligands, at a net charge of q, to Ru(IV), with no proton", "what_changes": "the net charge q, by protons", "about": "These values are gathered from the members' own records, and the series may have further members that aren't given here. A pair of members is compared in the methods that have both. The methods disagree on it if two put it in opposite orders, each by more than any stated margin, and it's otherwise too close to tell if one is within that margin. Signs are counted likewise. A percentage is null where the mean size is within the margin. Agreement between methods doesn't show that they're right.", "quantities": [{"quantity": "standard potential against the hydrogen electrode, in V, with 12 outer waters", "methods_and_checks": ["Single points in def2-TZVPD and SMD water, with any CCSD(T) in a local approximation (DLPNO) and near its basis limit, on B3LYP-D4's structures and vibrations of the lowest forms that a learned potential proposed, at 25 °C. Any CCSD(T) has ωB97M-V's outer waters. All methods share their arrangements, which scatter by about 6 kJ/mol a solute, so small differences between members may be chance. Against 76 potentials that were measured, or follow from measured constants, ωB97M-V's values with 12 outer waters were 0.20 V off on average (34% of their mean size), with a mean error of +0.12. The other methods' average misses were: PBE0-D3(BJ) 0.19, r²SCAN-D4 0.31, CCSD(T) 0.08 (on 12). Between like-charged cases that differ only in the ion or the ligand, the 104 changes were off by 35% of their measured mean size, and 96% of the 83 of 0.2 V or more had the right sign. Within one oxidation state, the 46 changes were off by 14% of their measured mean size, and 100% of the 35 of 0.2 V or more had the right sign. The check of ωB97M-V, whose marks were 0.3 V, 50% and 85%, was passed."], "members": [{"member": "q = +2", "note": "[RuO₂(H₂O)₄]²⁺ + 2 e⁻ ⇌ [Ru(OH)₄(H₂O)₂].", "ωB97M-V": 1.58, "PBE0-D3(BJ)": 1.42, "r²SCAN-D4": 1.1}, {"member": "q = +1", "note": "[RuO₂(OH)(H₂O)₂]⁺ + H₂O + 2 e⁻ ⇌ [Ru(OH)₅(H₂O)]⁻. For a cluster of [RuO₂(OH)(H₂O)₂]⁺: Its closed shell is unstable: letting the spins polarise lowers PBE0's energy by 0.10 eV in a small basis, but the energies are the closed shell's. For a cluster of [RuO₂(OH)(H₂O)₂]⁺: Its closed shell is unstable: letting the spins polarise lowers PBE0's energy by 0.08 eV in a small basis, but the energies are the closed shell's. Its record lists a doubt.", "ωB97M-V": 1.2, "PBE0-D3(BJ)": 1.02, "r²SCAN-D4": 0.75}], "agreement": {"margin": 0.05, "all methods": {"on_each_member's_sign": {"agree": 2, "disagree": 0}, "on_each_pair's_order": {"agree": 1, "disagree": 0}}, "PBE0-D3(BJ) against ωB97M-V": {"on_each_member's_sign": {"agree": 2, "disagree": 0}, "on_each_pair's_order": {"agree": 1, "disagree": 0}, "mean_difference": -0.17, "mean_absolute_difference_as_percent_of_the_mean_size": 12.2, "mean_absolute_difference_in_changes_between_members_as_percent_of_their_mean_size": 5.3}, "r²SCAN-D4 against ωB97M-V": {"on_each_member's_sign": {"agree": 2, "disagree": 0}, "on_each_pair's_order": {"agree": 1, "disagree": 0}, "mean_difference": -0.465, "mean_absolute_difference_as_percent_of_the_mean_size": 33.5, "mean_absolute_difference_in_changes_between_members_as_percent_of_their_mean_size": 7.9}}}, {"quantity": "standard potential against the hydrogen electrode, in V, with no outer waters", "methods_and_checks": ["Single points in def2-TZVPD and SMD water, with any CCSD(T) in a local approximation (DLPNO) and near its basis limit, on B3LYP-D4's structures and vibrations of the lowest forms that a learned potential proposed, at 25 °C. Each species' form was chosen by ωB97M-V, allowing for outer waters, and so needn't be its lowest without them, or in another method. Against 76 potentials that were measured, or follow from measured constants, ωB97M-V's values with no outer waters were 0.47 V off on average (83% of their mean size), with a mean error of +0.43. The other methods' average misses were: PBE0-D3(BJ) 0.36, r²SCAN-D4 0.27, LC-ωPBE-D3(BJ) 0.44, CCSD(T) 0.29 (on 12). Between like-charged cases that differ only in the ion or the ligand, the 104 changes were off by 29% of their measured mean size, and 99% of the 83 of 0.2 V or more had the right sign. Within one oxidation state, the 46 changes were off by 18% of their measured mean size, and 100% of the 35 of 0.2 V or more had the right sign. The check of ωB97M-V, whose marks were 0.3 V, 50% and 85%, was missed."], "members": [{"member": "q = +2", "note": "[RuO₂(H₂O)₄]²⁺ + 2 e⁻ ⇌ [Ru(OH)₄(H₂O)₂].", "ωB97M-V": 1.83, "PBE0-D3(BJ)": 1.51, "r²SCAN-D4": 1.24, "LC-ωPBE-D3(BJ)": 1.66}, {"member": "q = +1", "note": "[RuO₂(OH)(H₂O)₂]⁺ + H₂O + 2 e⁻ ⇌ [Ru(OH)₅(H₂O)]⁻. For [RuO₂(OH)(H₂O)₂]⁺: Its closed shell is unstable: letting the spins polarise lowers PBE0's energy by 0.09 eV in a small basis, but the energies are the closed shell's. Its record lists a doubt.", "ωB97M-V": 1.25, "PBE0-D3(BJ)": 0.9, "r²SCAN-D4": 0.64, "LC-ωPBE-D3(BJ)": 1.12}], "agreement": {"margin": 0.05, "all methods": {"on_each_member's_sign": {"agree": 2, "disagree": 0}, "on_each_pair's_order": {"agree": 1, "disagree": 0}}, "PBE0-D3(BJ) against ωB97M-V": {"on_each_member's_sign": {"agree": 2, "disagree": 0}, "on_each_pair's_order": {"agree": 1, "disagree": 0}, "mean_difference": -0.335, "mean_absolute_difference_as_percent_of_the_mean_size": 21.8, "mean_absolute_difference_in_changes_between_members_as_percent_of_their_mean_size": 5.2}, "r²SCAN-D4 against ωB97M-V": {"on_each_member's_sign": {"agree": 2, "disagree": 0}, "on_each_pair's_order": {"agree": 1, "disagree": 0}, "mean_difference": -0.6, "mean_absolute_difference_as_percent_of_the_mean_size": 39.0, "mean_absolute_difference_in_changes_between_members_as_percent_of_their_mean_size": 3.4}, "LC-ωPBE-D3(BJ) against ωB97M-V": {"on_each_member's_sign": {"agree": 2, "disagree": 0}, "on_each_pair's_order": {"agree": 1, "disagree": 0}, "mean_difference": -0.15, "mean_absolute_difference_as_percent_of_the_mean_size": 9.7, "mean_absolute_difference_in_changes_between_members_as_percent_of_their_mean_size": 6.9}}}]}